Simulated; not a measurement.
{"formula": "HoGa3", "space_group": "R-3m", "property": "relaxed structure and formation energy", "method": {"name": "r²SCAN", "program": "our DFT code", "known_error": "On compounds of trivalent lanthanides with 4f in the core in our tests, it missed measured volumes by 1.5% and five formation enthalpies by 0.1 eV per atom on average. Its competing phases and elements may have used any of our builds. Put on one zero, their energies agreed within 0.13 meV per atom in nine of ten, but about one magnetic run in fifty ended in another state."}, "notes": ["A learned potential took the relaxation's first steps, and DFT finished it. No distortion of lower symmetry was looked for, except any that an order of spins or orbitals brings, so the crystal may be unstable against one.", "The hull is built from a list of measured and predicted phases of these elements, in the same method. Most of those were relaxed by a learned potential and then loosely by DFT, which in a few left the potential's cell as it was.", "The states at the Fermi level are averaged over about 0.1 eV.", "A label such as Ho1 counts that element's sites, in the structure's order.", "Ho is calculated as trivalent, with its 4f electrons held in the core, so their moment and levels are left out. Its PAW file is pslibrary's, regenerated with an added f projector that was set by agreement with VASP.", "Holding 4f in the core leaves false steps in formation energy from one lanthanide to the next. The energy above the hull mostly cancels these steps. A frozen 4f shell overstates the lanthanides' contraction."], "caution": "Some of these results are doubtful; see the notes after them.", "structure": {"cell": {"a": 6.088, "c": 34.95}, "sites": [["Ho", "3a", 0, 0, 0], ["Ho", "6c", 0, 0, 0.1292], ["Ho", "6c", 0, 0, 0.4005], ["Ga", "9e", 0.5, 0, 0], ["Ga", "18h", 0.1452, 0.8548, 0.7327], ["Ga", "18h", 0.1639, 0.8361, 0.1989]], "relaxed_in": "r²SCAN", "before_relaxation": {"source": "a calculated one from the Materials Project", "space_group": "R-3m", "cell": {"a": 6.079, "c": 35.006}, "sites": [["Ho", "3a", 0, 0, 0], ["Ho", "6c", 0, 0, 0.1296], ["Ho", "6c", 0, 0, 0.4003], ["Ga", "9e", 0.5, 0, 0], ["Ga", "18h", 0.1453, 0.8547, 0.7328], ["Ga", "18h", 0.1649, 0.8351, 0.1991]]}}, "values": {"formation_energy_eV_per_atom": -0.564, "energy_above_hull_meV_per_atom": 12, "band_gap_eV": 0.0, "states_at_fermi_level_per_eV_per_atom": 0.33, "unenhanced_sommerfeld_coefficient_mJ_per_K2_per_mol_of_atoms": 0.78, "density_g_per_cm3": 8.3, "volume_Å3_per_atom": 18.7, "magnetic_order_without_4f_moments": "none", "dimensions_of_bonding": 3, "is_polar": false, "nearest_neighbours_Å": {"Ga–Ga": 2.65, "Ho–Ga": 2.93}, "neighbours": {"Ho1": "12 Ga at 3.04 Å [cuboctahedron]", "Ho2": "12 Ga (3 at 2.97, 3 at 2.98 and 6 at 3.05 Å) [cuboctahedron]", "Ho3": "12 Ga (3 at 2.93, 3 at 2.95 and 6 at 3.05 Å) [anticuboctahedron]", "Ga1": "8 Ga (4 at 2.84 and 4 at 3.04 Å) and 4 Ho (2 at 2.93 and 2 at 3.04 Å) [cuboctahedron]", "Ga2": "6 Ga (2 at 2.65, 2 at 2.84 and 2 at 2.90 Å) and 4 Ho (1 at 2.97, 1 at 3.04 and 2 at 3.05 Å)", "Ga3": "8 Ga at 2.87 to 3.10 Å and 4 Ho (1 at 2.95, 1 at 2.98 and 2 at 3.05 Å) [cuboctahedron]"}, "lowest_mixture_of_other_formulas": [{"formula": "HoGa2", "space_group": "P6/mmm", "share_of_atoms": 0.562, "formation_energy_eV_per_atom": -0.751, "structure_is_from": "the Materials Project"}, {"formula": "HoGa6", "space_group": "P4/nbm", "share_of_atoms": 0.438, "formation_energy_eV_per_atom": -0.336, "structure_is_from": "the Materials Project"}], "energy_above_that_mixture_meV_per_atom": 6}, "measured": ["Measured on Ga3Ho (δ, β-PuAl3 type, P63/mmc): density 8.26 g/cm³ (X-ray diffraction).", "Measured on HoGa3 (Pm-3m): volume 18.99 Å³/atom (diffraction).", "Measured on HoGa3 (Pm-3m): volume 18.87 Å³/atom (diffraction)."], "notes_on_the_results": {"notes": ["The formation energy is relative to hcp Ho (taken without spin, though weak 5d moments would lower that metal by about 20 meV per atom in r²SCAN with 4f frozen) and α-Ga.", "The crystal lies 12 meV per atom above another structure of this formula, one from the Materials Project in space group P6_3/mmc. That structure has a formation energy of −0.575 eV per atom and 18.8 Å³ per atom, and is listed with 8 atoms in its primitive cell. On its own mesh of k-points, that structure's gap is zero in r²SCAN.", "No moments survive from a start with parallel spins."]}, "run_times": {"relaxation_and_ground_state": ["The learned potential PET-OMat, first guess at the structure, which DFT may not use (20 atoms): 7 s on 4 vCPUs (Intel Xeon).", "Our DFT code, r²SCAN single point, 2 runs (20 atoms): 6 s (100 k-points, light settings) and 12 s (32 k-points, spin-polarised) on 4 vCPUs (AMD EPYC).", "Our DFT code, r²SCAN single point, 2 runs (20 atoms): 5 s (100 k-points, spin-polarised, light settings) and 18 s (256 k-points) on 16 vCPUs.", "Our DFT code, r²SCAN relaxation, 2 runs (20 atoms, 5 steps): 7 s (108 k-points) and 39 s (256 k-points) on 16 vCPUs.", "Our DFT code, r²SCAN single point with band energies (20 atoms, 196 k-points, bands at 80 k-points): 14 s on 16 vCPUs (AMD EPYC).", "Together these used 24 vCPU-minutes."]}}